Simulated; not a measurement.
{"formula": "SnO2", "space_group": "P4_2/mnm", "property": "relaxed structure and ground state", "method": {"name": "r²SCAN+D4", "program": "dft", "in_general": "The crystal is relaxed with density functional theory in a plane-wave PAW code, using r²SCAN+D4, with spin. That is r²SCAN, a meta-GGA functional, with the D4 correction for dispersion forces. DFT starts from a learned potential's guess (PET-MAD or PET-OMat) where that lies near the starting structure, and from the starting structure too where the guess goes far. A few collinear magnetic orders are tried wherever a moment survives, and the relaxation keeps the starting symmetry unless such an order lowers it. All this is at 0 K, for perfectly ordered crystals, without zero-point energy, spin–orbit coupling or a Hubbard U. D4 adds an attraction between pairs of atoms, whose strength goes by their elements, their numbers of neighbours and their estimated charges, and a term for triples. For many elements the pairs' strength can change abruptly with the number of neighbours, which put steps of up to 40 meV per atom in the energies of their measured crystals as we scaled the cells. Such steps turned up with Be, Na, Mg, K, Ca, Cr, Mn, Fe, Co, Ni, Rb, Sr, Tc, Ru, Pd, In, Sn, Cs, Ba, Eu, Re, Os, Tl and Pb, though seldom with some of them. Smaller ones, of up to about 7 meV per atom, also turned up with some of the other elements, most often Mo and W."}, "notes": ["The dispersion term of r²SCAN+D4 can change abruptly with an atom's number of neighbours. As we scaled measured crystals' cells, this put steps of up to 7 meV per atom in the energies of some with Sn. We didn't check this crystal or its elements' references for such a step. One could make its cell and energy wrong."], "values": {"volume_Å3_per_atom": 12.01, "density_g_per_cm3": 6.94, "formation_energy_eV_per_atom": -1.932, "band_gap_eV": 1.84, "least_direct_gap_eV": 1.84, "magnetic_order": "none"}, "structure": {"cell": {"a": 4.748, "c": 3.197}, "sites": [["Sn", "2a", 0, 0, 0], ["O", "4f", 0.3058, 0.3058, 0]], "relaxed_in": "r²SCAN+D4", "starting_structure": "a measured one from the Crystallography Open Database", "before_relaxation": {"space_group": "P4_2/mnm", "cell": {"a": 4.737, "c": 3.186}, "sites": [["Sn", "2a", 0, 0, 0], ["O", "4f", 0.3056, 0.3056, 0]]}}, "measured": ["Measured at an unlisted temperature: a = 4.737 Å and c = 3.186 Å (Bolzan et al., Acta Crystallographica B, 1997; COD 2101853). The relaxed volume is 0.8% larger. In the measured cell, the relaxed fractional coordinates put every atom within 0.01 Å of its measured place."], "notes_on_the_results": {"notes": ["Relaxed SnO₂: space group P4_2/mnm, 6 atoms in the primitive cell, 12.01 Å³ per atom, 6.94 g/cm³", "Neighbours: Sn has 6 O (2 at 2.05 and 4 at 2.06 Å) [SnO₆ octahedron, angles 78 to 102°]. O has 3 Sn (1 at 2.05 and 2 at 2.06 Å). The shortest Sn–Sn distance is 3.20 Å.", "Formation energy: −1.932 eV per atom, from grey Sn (space group Fd-3m) and O₂ molecules.", "Magnetism: no moments survive from a start with parallel spins.", "Band gap (r²SCAN+D4): 1.84 eV, direct, at Γ."]}, "run_times": {"this_calculation": ["r²SCAN+D4 single point, 2 runs (6 atoms): 4 s (504 k-points) and 7 s (175 k-points, spin-polarised) on 4 vCPUs (Intel Xeon).", "r²SCAN+D4 relaxation (6 atoms, 175 k-points, 7 steps): 8 s on 4 vCPUs (Intel Xeon).", "r²SCAN+D4 single point with band energies, 2 runs (6 atoms, 175 k-points): 3 s (bands at 93 k-points) and 3 s (bands at 3 k-points) on 4 vCPUs (Intel Xeon).", "Together these used 1.7 vCPU-minutes."]}}